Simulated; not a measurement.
{"formula": "MgSO4", "space_group": "Cmcm", "property": "point defect", "of": {"defect": "Eu on Mg's site"}, "method": {"name": "r²SCAN supercell at one k-point, searched from several starting structures in PBEsol, corrected for its size, and set against HSE06's band edges", "program": "VASP 6.6.1, with our DFT code for the band edges and the permittivity, and pydefect 0.10.1 for the correction", "known_error": "Levels of a 4f shell weren't checked against measurement, but in r²SCAN Eu's lay 1.1 and 2.9 eV nearer the valence band, in two crystals, than an empirical model of spectra puts them; formation energies were 0.5 eV off for Schottky and Frenkel pairs, nearly all in halides, and a like calculation of neutral oxygen vacancies was 0.8 eV off."}, "notes": ["Charges from +3 to −3 were calculated, in a supercell of 96 atoms whose images lie 10.4 Å apart. There, at one mean-value k-point, away from Γ, VASP relaxed 25 defect structures with PBEsol, and then, with r²SCAN, the best at each charge that the defect held. A relaxation stops, often at its first step in the second functional, once it is predicted to gain under 4 meV more in the first or 8 meV in the second, and that gain is counted. One that runs out of steps may have up to 50 meV left. The size correction (after Kumagai and Oba) uses a static permittivity of 5.0 to 8.6 by axis.", "Each charge's spin was set by Hund's rule. Only the nearest neighbours are listed, so longer bonds may be left out.", "The remaining notes are on the crystal's structure and ground state.", "The gap in r²SCAN is typically 20 to 30% too narrow, by our tests."], "caution": "Some of these results are doubtful; see the notes after them.", "structure": {"cell": {"a": 5.184, "b": 7.899, "c": 6.464}, "sites": [["Mg", "4a", 0, 0, 0], ["S", "4c", 0, 0.351, 0.25], ["O", "8f", 0, 0.2493, 0.0621], ["O", "8g", 0.2346, 0.4622, 0.25]], "relaxed_in": "r²SCAN", "starting_structure": "a measured one from the Crystallography Open Database"}, "values": {"stable_charges": null, "transition_levels": null, "formation_energy_with_fermi_level_at_valence_band_top_eV": null, "formation_energy_with_fermi_level_in_mid_gap_eV": null}, "ground_state": {"method": "r²SCAN", "program": "our DFT code", "energy_above_hull_meV_per_atom": 0, "magnetic_order": "none"}, "notes_on_the_results": {"notes": ["The band edges are HSE06's, by our DFT code, 7.8 eV apart. Aligned by the mean electrostatic potential, HSE06's valence-band top lies 0.87 eV below r²SCAN's, and its conduction-band bottom 0.38 eV above r²SCAN's, whose gap is 6.53 eV with the supercell's settings. Unless it is said below, a deep level stays put while those edges move, so its depth changes by that edge's shift.", "The defect's levels aren't settled, since at a charge of +2 a run didn't finish or didn't settle.", "The study goes on without counting those runs of the defect, so none of the numbers below is settled. That leaves no calculated state at a charge of +2, though one there may be stable. It may lie far lower, so any formation energy below may be far too high, and any charge beyond those that were calculated is a guess. As the Fermi level rises through the gap, the defect's charge goes from +1 to 0, then −2. (+1/0) lies 3.16 eV above the valence-band top and 4.63 eV below the conduction-band bottom. (0/−2) lies 6.14 eV above the valence-band top and 1.64 eV below the conduction-band bottom. It takes more than one electron at once (negative U), and there the charge −1 lies 0.37 eV higher.", "At a charge of +1, with six unpaired electrons and 98% of the atoms' spin on one Eu, it has 7 O at 2.30 to 2.74 Å, where Mg had 6 O at 2.01 to 2.14 Å, and lies 0.4 Å off the site, and one O atom has moved 0.7 Å away from the defect's site. At a charge of 0, with seven unpaired electrons and 99% of the atoms' spin on one Eu, it has 9 O at 2.41 to 2.91 Å, where Mg had 6 O at 2.01 to 2.14 Å, and lies 0.4 Å off the site, and one O atom has moved 0.9 Å away from the defect's site. At a charge of −2, with seven unpaired electrons and 99% of the atoms' spin on one Eu, it has 9 O at 2.46 to 2.77 Å, where Mg had 6 O at 2.01 to 2.14 Å, and lies 0.9 Å off the site, and one O atom has moved 1.3 Å away from the defect's site.", "Formation energy, not settled: 1.47 eV with the Fermi level in mid-gap (−1.69 eV at the valence-band top and −1.82 eV at the conduction-band bottom), under the conditions of growth that favour the defect most, with chemical potentials, counted from the elements at 0 K, of −5.08 eV for Eu and −3.69 eV for Mg, in equilibrium with solid EuSO₄ from the Materials Project. Where the energy is below zero, the defect would form until it had moved the Fermi level.", "At a charge of +1 the defect can capture an electron from the conduction-band bottom, which frees 4.63 eV. Its luminescence isn't settled, since its levels aren't, so these numbers are only for information. The atoms then move, by 1.6 amu^½ Å in mass-weighted distance, and give 1.00 eV to phonons, so the emission peaks at 3.63 eV. Of that relaxation, 0.47 eV is the correction for the cell's size, mostly for the ions' polarisation beyond it. The motion and its forces are only those within the cell. By the forces that set off that motion, the phonons' mean energy is 90 meV, and so the Huang–Rhys factor is 11. That makes the band 0.71 eV wide at half its height in the cold, and 0.73 eV at 300 K. The two states' parabolas cross 3.3 eV up, which is the classical barrier to capture without light. Any error in HSE06's gap passes into these energies.", "At a charge of +2 at least one starting structure didn't settle, or rearranged the whole cell, and is left out. Where Eu has a partly filled d or f shell, its levels are less sure, since r²SCAN misplaces such a shell. Spin–orbit coupling is left out, though it is strong in the f shell of Eu."]}, "run_times": {"this_property": ["Our DFT code, r²SCAN single point (12 atoms, 72 k-points): 6 s on 4 vCPUs (AMD EPYC).", "Our DFT code, HSE06 single point with band energies (12 atoms, 48 k-points, bands at 1 k-point): 16 s on 16 vCPUs (AMD EPYC).", "Our DFT code, r²SCAN single point with band energies (12 atoms, 180 k-points, bands at 4 k-points): 10 s on 4 vCPUs (AMD EPYC).", "Our DFT code, r²SCAN DFPT Γ-point phonons, permittivity and Born charges with their ground state (12 atoms, 72 k-points, further k-points of its own for the field's response): 17 s on 16 vCPUs (AMD EPYC).", "pydefect, finite-size charge corrections, 26 runs: 2 to 4 s each on 4 vCPUs, summing to 60 s.", "Its runs, timed or not, include those on the perfect crystal, and any on an element, but not those behind its hull of competing phases."]}}